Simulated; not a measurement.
{"formula": "Mn3PdN", "space_group": "Pm-3m", "property": "shifts of the vibrations at Γ with pressure", "method": {"name": "harmonic modes at Γ, from force constants by displacements in r²SCAN, in cells with 2% less and more volume, with the shape and atoms relaxed, in the same magnetic order", "program": "The DFT code, with our own scripts for the modes and their slopes", "known_error": "In our only test on a metal, Sb, the slope was nearly twice the measured one, while in 14 insulators without moments, half of 62 measured slopes, all under 10 cm⁻¹ per GPa, were met within 0.4."}, "notes": ["A Grüneisen parameter is −d ln ν/d ln V, and a slope is that times the frequency over the bulk modulus, both at zero pressure and 0 K.", "In our tests, two codes' Grüneisen parameters differed by up to 0.15 for lines above 170 cm⁻¹, and mostly by up to 0.4 for those from 90 to 150, and none under 90 was compared. For a line near 90 cm⁻¹ that pressure softens fast, they were −5.9 and −4.4.", "In our tests on 20 non-magnetic metals in r²SCAN, 1.5 times the k-points along each axis changed the highest line's Grüneisen parameter by 3% or less in 18, and by 10 and 14% in the other two.", "The magnetic order lowers the symmetry, and so splits some lines. Their means are given.", "The k-points can move a metal's low modes far: in our tests a denser mesh raised one by half in one metal, and made a large imaginary one real in another.", "The remaining notes are on the crystal's structure and ground state.", "r²SCAN can give a metal moments that are too large, or that the real one lacks, and can choose the wrong order.", "r²SCAN's large moments on Mn made several metals' volumes over 5% too large in our tests."], "caution": "Some of these results are doubtful; see the notes after them.", "structure": {"cell": {"a": 3.98}, "sites": [["Mn", "3c", 0, 0.5, 0.5], ["Pd", "1a", 0, 0, 0], ["N", "1b", 0.5, 0.5, 0.5]], "relaxed_in": "r²SCAN", "starting_structure": "a measured one from the Crystallography Open Database"}, "values": {"highest_mode_slope_cm-1_per_GPa": 7.0, "highest_mode_gruneisen_parameter": 1.65, "least_gruneisen_parameter_of_modes_from_50_cm-1": 0.93, "modes": [{"frequency_cm-1": 151, "symmetry": "T1u", "allowed_in": "infrared", "gruneisen_parameter": 2.2, "slope_cm-1_per_GPa": 2.5, "kinetic_energy_and_motion": "Pd 62%, Mn 35%"}, {"frequency_cm-1": 167, "symmetry": "T2u", "allowed_in": "neither Raman nor infrared", "gruneisen_parameter": 1.5, "slope_cm-1_per_GPa": 1.8, "kinetic_energy_and_motion": "Mn 100%"}, {"frequency_cm-1": 246, "symmetry": "T1u", "allowed_in": "infrared", "gruneisen_parameter": 0.93, "slope_cm-1_per_GPa": 1.7, "kinetic_energy_and_motion": "Mn 89%"}, {"frequency_cm-1": 573, "symmetry": "T1u", "allowed_in": "infrared", "gruneisen_parameter": 1.65, "slope_cm-1_per_GPa": 7.0, "kinetic_energy_and_motion": "N 82%, Mn 18%; stretches Mn–N"}], "bulk_modulus_GPa": 136}, "ground_state": {"method": "r²SCAN", "program": "dft", "energy_above_hull_meV_per_atom": 0, "magnetic_order": "antiferromagnetic"}, "notes_on_the_results": {"notes": ["In frozen waves, with the same functional and other k-points, the mode nearest to the one at 573 cm⁻¹ lies at 549, so that frequency is doubtful.", "If it's really a metal, free electrons largely hide the infrared lines.", "A separate calculation of its harmonic spectrum, by frozen waves, found no imaginary mode at its own wavevectors.", "The remaining notes are on the crystal's structure and ground state.", "In its magnetic order, a distortion strains the crystal by up to 1.2% and shifts atoms by up to 0.05 Å, which is averaged out in the structure that is given."]}, "run_times": {"this_property": ["r²SCAN relaxation in a fixed cell, 5 runs (10 atoms, 720 k-points, spin-polarised): from 14 s (1 step) to 26 s (2 steps) on 16 vCPUs (AMD EPYC), summing to 93 s.", "r²SCAN finite-difference Γ-point phonons with their ground state, 3 runs (10 atoms, 720 k-points, spin-polarised): 12 to 14 min each on 16 vCPUs (AMD EPYC), summing to 39 min.", "Together these used 11 vCPU-hours."]}}